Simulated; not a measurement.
{"formula": "C10H12Br8MnN6", "space_group": "P-1", "property": "electric field gradients and quadrupole couplings", "method": {"name": "r²SCAN+rVV10", "program": "dft", "known_error": "In our tests on 74 crystals, none a known magnet or with a U, 83 quadrupole couplings lay typically 10% from the measured ones, but small ones can be far off, and in four salts with nearly degenerate d orbitals Fe's Mössbauer splittings were mostly 1.6 to 3 times too large."}, "notes": ["The gradients are for atoms at rest. Vzz is the tensor's principal value of largest size. A coupling is the size of eQVzz/h, for the isotope's tabulated quadrupole moment Q (Stone, IAEA, INDC(NDS)-0833, 2021). A site's number counts its element's sites in the structure's order.", "The gradients are those of the magnetic state, whose order, uneven filling of the orbitals or slight distortion can give a site a gradient or an asymmetry that the structure's symmetry forbids. Where it makes a site's atoms differ, the largest is given. An NQR line leaves out the hyperfine field of that order, which would split it.", "Our tests had no ²H, and no ¹⁴N in a molecule. Where water or a CH₃, NH₃ or NH₄ group turns, a measured coupling is an average, and can be far smaller.", "The remaining notes are on the crystal's structure and ground state.", "Without a U, the gap in r²SCAN+rVV10 of a compound with moments on an open d shell can be several times too narrow.", "r²SCAN+rVV10 can choose the wrong magnetic order, or give one to a crystal that really has none."], "caution": "Some of these results are doubtful; see the notes after them.", "structure": {"cell": {"a": 8.794, "b": 10.553, "c": 13.71, "alpha": 71.95, "beta": 86.64, "gamma": 66.57}, "sites": [["Mn", "2i", 0.1677, 0.3129, 0.2311], ["C", "2i", 0.0211, 0.9309, 0.1658], ["C", "2i", 0.0893, 0.2089, 0.8948], ["C", "2i", 0.1055, 0.1135, 0.8392], ["C", "2i", 0.1632, 0.8845, 0.1146], ["C", "2i", 0.1794, 0.7921, 0.0567], ["C", "2i", 0.2529, 0.7497, 0.4668], ["C", "2i", 0.3228, 0.6888, 0.3905], ["C", "2i", 0.3525, 0.7705, 0.5312], ["C", "2i", 0.4074, 0.3359, 0.5574], ["C", "2i", 0.4912, 0.6456, 0.378], ["N", "2i", 0.0513, 0.7509, 0.0546], ["N", "2i", 0.2001, 0.2627, 0.9011], ["N", "2i", 0.2446, 0.3723, 0.5622], ["N", "2i", 0.2985, 0.8312, 0.6052], ["N", "2i", 0.3078, 0.7437, 0.0025], ["N", "2i", 0.4825, 0.2741, 0.4841], ["H", "2i", 0.0083, 1.0051, 0.2086], ["H", "2i", 0.0638, 0.6842, 0.0116], ["H", "2i", 0.1929, 0.3214, 0.9489], ["H", "2i", 0.1761, 0.3826, 0.501], ["H", "2i", 0.1828, 0.4204, 0.6144], ["H", "2i", 0.184, 0.8449, 0.6292], ["H", "2i", 0.2454, 0.6716, 0.3415], ["H", "2i", 0.3026, 0.237, 0.8618], ["H", "2i", 0.3161, 0.6706, 0.9672], ["H", "2i", 0.3787, 0.8426, 0.6484], ["H", "2i", 0.4069, 0.7686, 0.0033], ["H", "2i", 0.4121, 0.2507, 0.4408], ["Br", "2i", 0.0235, 0.8096, 0.4847], ["Br", "2i", 0.0892, 0.7062, 0.8161], ["Br", "2i", 0.1011, 0.5059, 0.3143], ["Br", "2i", 0.3019, 0.047, 0.7724], ["Br", "2i", 0.3056, 0.3886, 0.0723], ["Br", "2i", 0.3342, 0.9479, 0.1201], ["Br", "2i", 0.3614, 0.0898, 0.3619], ["Br", "2i", 0.4083, 0.4482, 0.7202]], "relaxed_in": "r²SCAN+rVV10", "starting_structure": "a measured one from the Crystallography Open Database"}, "values": {"sites": {"Mn": {"Vzz_1e21_V_per_m2": -0.91, "asymmetry": 0.82, "isotope": "55Mn", "quadrupole_coupling_size_MHz": 7.29, "highest_NQR_line_MHz": 1.99}, "C1": {"Vzz_1e21_V_per_m2": 3.43, "asymmetry": 0.29}, "C2": {"Vzz_1e21_V_per_m2": -2.37, "asymmetry": 0.46}, "C3": {"Vzz_1e21_V_per_m2": 3.06, "asymmetry": 0.02}, "C4": {"Vzz_1e21_V_per_m2": 3.3, "asymmetry": 0.03}, "C5": {"Vzz_1e21_V_per_m2": -2.32, "asymmetry": 0.43}, "C6": {"Vzz_1e21_V_per_m2": 3.19, "asymmetry": 0.08}, "C7": {"Vzz_1e21_V_per_m2": 3.45, "asymmetry": 0.29}, "C8": {"Vzz_1e21_V_per_m2": -2.35, "asymmetry": 0.5}, "C9": {"Vzz_1e21_V_per_m2": -2.36, "asymmetry": 0.48}, "C10": {"Vzz_1e21_V_per_m2": 3.15, "asymmetry": 0.06}, "N1": {"Vzz_1e21_V_per_m2": -6.97, "asymmetry": 0.34, "isotope": "14N", "quadrupole_coupling_size_MHz": 3.44, "highest_NQR_line_MHz": 2.87}, "N2": {"Vzz_1e21_V_per_m2": -8.3, "asymmetry": 0.31, "isotope": "14N", "quadrupole_coupling_size_MHz": 4.1, "highest_NQR_line_MHz": 3.39}, "N3": {"Vzz_1e21_V_per_m2": -7.96, "asymmetry": 0.36, "isotope": "14N", "quadrupole_coupling_size_MHz": 3.93, "highest_NQR_line_MHz": 3.3}, "N4": {"Vzz_1e21_V_per_m2": -8.4, "asymmetry": 0.3, "isotope": "14N", "quadrupole_coupling_size_MHz": 4.15, "highest_NQR_line_MHz": 3.42}, "N5": {"Vzz_1e21_V_per_m2": -8.32, "asymmetry": 0.3, "isotope": "14N", "quadrupole_coupling_size_MHz": 4.11, "highest_NQR_line_MHz": 3.39}, "N6": {"Vzz_1e21_V_per_m2": -6.75, "asymmetry": 0.37, "isotope": "14N", "quadrupole_coupling_size_MHz": 3.33, "highest_NQR_line_MHz": 2.81}, "H1": {"Vzz_1e21_V_per_m2": 2.73, "asymmetry": 0.06, "isotope": "2H", "quadrupole_coupling_size_MHz": 0.189, "highest_NQR_line_MHz": 0.144}, "H2": {"Vzz_1e21_V_per_m2": 3.14, "asymmetry": 0.23, "isotope": "2H", "quadrupole_coupling_size_MHz": 0.217, "highest_NQR_line_MHz": 0.176}, "H3": {"Vzz_1e21_V_per_m2": 3.32, "asymmetry": 0.21, "isotope": "2H", "quadrupole_coupling_size_MHz": 0.229, "highest_NQR_line_MHz": 0.184}, "H4": {"Vzz_1e21_V_per_m2": 3.41, "asymmetry": 0.2, "isotope": "2H", "quadrupole_coupling_size_MHz": 0.236, "highest_NQR_line_MHz": 0.189}, "H5": {"Vzz_1e21_V_per_m2": 3.46, "asymmetry": 0.18, "isotope": "2H", "quadrupole_coupling_size_MHz": 0.239, "highest_NQR_line_MHz": 0.19}, "H6": {"Vzz_1e21_V_per_m2": 3.61, "asymmetry": 0.19, "isotope": "2H", "quadrupole_coupling_size_MHz": 0.249, "highest_NQR_line_MHz": 0.199}, "H7": {"Vzz_1e21_V_per_m2": 2.72, "asymmetry": 0.06, "isotope": "2H", "quadrupole_coupling_size_MHz": 0.188, "highest_NQR_line_MHz": 0.144}, "H8": {"Vzz_1e21_V_per_m2": 3.66, "asymmetry": 0.18, "isotope": "2H", "quadrupole_coupling_size_MHz": 0.253, "highest_NQR_line_MHz": 0.201}, "H9": {"Vzz_1e21_V_per_m2": 3.6, "asymmetry": 0.19, "isotope": "2H", "quadrupole_coupling_size_MHz": 0.249, "highest_NQR_line_MHz": 0.199}, "H10": {"Vzz_1e21_V_per_m2": 3.53, "asymmetry": 0.19, "isotope": "2H", "quadrupole_coupling_size_MHz": 0.244, "highest_NQR_line_MHz": 0.195}, "H11": {"Vzz_1e21_V_per_m2": 3.68, "asymmetry": 0.17, "isotope": "2H", "quadrupole_coupling_size_MHz": 0.254, "highest_NQR_line_MHz": 0.202}, "H12": {"Vzz_1e21_V_per_m2": 3.0, "asymmetry": 0.23, "isotope": "2H", "quadrupole_coupling_size_MHz": 0.207, "highest_NQR_line_MHz": 0.167}, "Br1": {"Vzz_1e21_V_per_m2": 79.2, "asymmetry": 0.05, "Vzz_axis": "towards a neighbouring C", "isotope": "79Br", "quadrupole_coupling_size_MHz": 591, "highest_NQR_line_MHz": 296}, "Br2": {"Vzz_1e21_V_per_m2": 13.1, "asymmetry": 0.27, "Vzz_axis": "towards a neighbouring Mn", "isotope": "79Br", "quadrupole_coupling_size_MHz": 98.1, "highest_NQR_line_MHz": 49.6}, "Br3": {"Vzz_1e21_V_per_m2": 12.3, "asymmetry": 0.06, "Vzz_axis": "towards a neighbouring Mn", "isotope": "79Br", "quadrupole_coupling_size_MHz": 92.2, "highest_NQR_line_MHz": 46.1}, "Br4": {"Vzz_1e21_V_per_m2": 79.1, "asymmetry": 0.02, "Vzz_axis": "towards a neighbouring C", "isotope": "79Br", "quadrupole_coupling_size_MHz": 590, "highest_NQR_line_MHz": 295}, "Br5": {"Vzz_1e21_V_per_m2": 12.5, "asymmetry": 0.07, "Vzz_axis": "towards a neighbouring Mn", "isotope": "79Br", "quadrupole_coupling_size_MHz": 93.3, "highest_NQR_line_MHz": 46.7}, "Br6": {"Vzz_1e21_V_per_m2": 79.2, "asymmetry": 0.02, "Vzz_axis": "towards a neighbouring C", "isotope": "79Br", "quadrupole_coupling_size_MHz": 591, "highest_NQR_line_MHz": 296}, "Br7": {"Vzz_1e21_V_per_m2": 10.3, "asymmetry": 0.17, "Vzz_axis": "towards a neighbouring Mn", "isotope": "79Br", "quadrupole_coupling_size_MHz": 77.1, "highest_NQR_line_MHz": 38.7}, "Br8": {"Vzz_1e21_V_per_m2": 79.3, "asymmetry": 0.05, "Vzz_axis": "towards a neighbouring C", "isotope": "79Br", "quadrupole_coupling_size_MHz": 592, "highest_NQR_line_MHz": 296}}}, "ground_state": {"method": "r²SCAN+rVV10", "program": "dft", "energy_above_hull_meV_per_atom": 159, "magnetic_order": "antiferromagnetic", "kind_of_order_is_decided_in_this_method": false}, "notes_on_the_results": {"notes": ["By Löwdin's projections, Br1's p orbital along the axis of Vzz holds 1.17 electrons, and the two across it 1.94 each on average; Br6's p orbital along the axis of Vzz holds 1.17 electrons, and the two across it 1.94 each on average; Br8's p orbital along the axis of Vzz holds 1.17 electrons, and the two across it 1.94 each on average. These counts move charge from anions to cations, so they compare only between sites with like neighbours, and to about 0.03 electron. In our tests such counts followed large changes of a gradient, but not always those of about 10%.", "Where the asymmetry is near 1, Vzz's sign and axis say little.", "The remaining notes are on the crystal's structure and ground state.", "The magnetic order is undecided, since the lowest states are too close to rank with confidence."]}, "run_times": {"this_property": ["r²SCAN+rVV10 single point with electric field gradients (74 atoms, 48 k-points, spin-polarised): 5.7 min on 16 vCPUs (Intel Xeon).", "r²SCAN+rVV10 single point (74 atoms, 48 k-points, spin-polarised): 7.7 min on 16 vCPUs (Intel Xeon).", "Together these used 3.6 vCPU-hours."]}}